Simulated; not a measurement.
{"formula": "TiCuSb", "space_group": "I4/mmm", "property": "Mössbauer parameters", "of": {"nucleus": "121Sb"}, "method": {"name": "r²SCAN", "program": "dft", "known_error": "In our tests its isomer shifts missed 16 measured ones by 0.5 mm/s on average, and its quadrupole couplings missed 83 measured ones of various elements, three of them Sb's, by 10% in the median."}, "notes": ["The parameters are for atoms at rest. Velocities are for the γ ray of 37.13 keV. The coupling is eQVzz, for the ground level's tabulated quadrupole moment Q of −543 mb (Stone, IAEA, INDC(NDS)-0833, 2021).", "The isomer shift is against InSb, from the density at the nucleus by a straight line that is fitted to the measured shifts of 16 sites. In our tests that line put InSb itself at +0.47 mm/s, and not at zero. How well it ranks similar crystals hasn't been tested.", "Spin–orbit coupling is left out, which can move the gradients at and beside Sb. In our tests it moved some heavy elements' by next to nothing, and Bi's in Bi₂Se₃ by over half."], "structure": {"cell": {"a": 3.918, "c": 13.48}, "sites": [["Ti", "4e", 0, 0, 0.1574], ["Cu", "4c", 0, 0.5, 0], ["Sb", "4e", 0, 0, 0.36]], "relaxed_in": "r²SCAN", "starting_structure": "a calculated one from the Alexandria database"}, "values": {"sites": {"Sb": {"isomer_shift_mm_per_s": 1.96, "quadrupole_coupling_mm_per_s": -2.64, "Vzz_1e21_V_per_m2": 6.03, "asymmetry": 0, "Vzz_axis": "along c (towards a neighbouring Ti)"}}}, "ground_state": {"method": "r²SCAN", "program": "dft", "energy_above_hull_meV_per_atom": 110, "magnetic_order": "none"}, "notes_on_the_results": {"notes": ["By Löwdin's projections, Sb's valence shell holds 1.58 s and 3.91 p electrons, of which the p orbital along the axis of Vzz holds 1.29 electrons, and the two across it 1.31 each on average. These counts move charge from anions to cations, so they compare only between sites with like neighbours, and to about 0.03 electron. In our tests an imbalance of under 0.2 electron followed the gradient poorly. In a few test crystals an s electron was worth about −19 mm/s of shift, and a p electron +1."]}, "run_times": {"this_property": ["r²SCAN single point with electric field gradients (6 atoms, 3,888 k-points): 8 s on 16 vCPUs (AMD EPYC).", "r²SCAN single point with electric field gradients (6 atoms, 1,728 k-points): 27 s on 4 vCPUs (Intel Xeon).", "r²SCAN single point (6 atoms, 972 k-points): 35 s on 4 vCPUs (Intel Xeon).", "Together these used 6.3 vCPU-minutes."]}}